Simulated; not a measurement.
{"formula": "GaAl7N8", "space_group": "Cm", "property": "a dopant's or impurity's charge states, levels and formation energy", "of": {"defect": "Be on Ga's site"}, "series": ["Guests on Ga's site in GaAl7N8 (Cm)", "Be on Ga's site in different crystals"], "results": {"r²SCAN": {"method": {"name": "r²SCAN supercell at one k-point, searched from several starting structures in PBEsol, corrected for its size, and set against HSE06's band edges, with the energies of the states that are stable or nearly so from a larger supercell of 128 atoms", "program": "VASP 6.6.1 for the supercells and the alignment of the band edges, and our DFT code for the host's permittivities, gap in HSE06 and competing phases, with our own scripts for the search, the relaxations and the size correction", "known_error": "As it's run here, 23 levels of single acceptors were 0.20 eV from measured ones on average, or 48% of their mean depth, and mostly too deep. It gave no value for 1 more, which may be the harder ones. The tests of the method as it's run here weren't blind: the calculation, and our rules for which values count, were refined after results on those cases had been seen, though nothing was fitted to them. With earlier builds and no larger supercell, a blind test missed our pass mark on 15 acceptors, whose depths were 0.20 eV from measured ones on average (75% of the mean depth), and mostly too large. Localised holes have come out as much as 0.8 eV too deep, which for Zn in Ga₂O₃ was 108% of the measured depth. Formation energies were checked only for 8 interstitial 3d metals in Si, and were 0.43 eV (16%) from measured ones on average, and mostly too low.", "formation_energies": "They are VASP's, all raised by 0.05 eV, which is our DFT code's difference from it on single points at a charge of −1, each with its own elements. That is because VASP's PAW files here are lighter."}, "values": {"host_band_gap_in_HSE06_eV": 5.23, "stable_charges": [0, -1], "further_charges_may_be_stable": true, "transition_levels": [{"charges": "0/-1", "rests_on": "the carrier's orbital in the distorted cell without it, which avoids self-interaction", "above_valence_band_eV": 1.23, "below_conduction_band_eV": 4.0, "kind": "hole localised at the defect"}], "formation_energy_with_fermi_level_at_valence_band_top_eV": {"+1": 3.37, "0": 2.37, "-1": 3.6}, "formation_energy_with_fermi_level_in_mid_gap_eV": 0.98, "growth_for_these_energies": {"favours_the_defect": "most", "chemical_potentials_from_elements_at_0_K_eV": {"Be": -1.33, "Ga": -0.27}, "in_equilibrium_with": ["N₂ gas at 1000 K and 1 bar", "solid GaN from the Materials Project", "solid Be₃N₂ from the Materials Project"]}, "unpaired_electrons": {"0": 1, "-1": 0}, "capture_of_a_carrier": {"charge_before": 0, "captures": "electron", "zero_phonon_line_eV": 4.0, "relaxation_energy_eV": 1.11, "mean_phonon_energy_meV": 63, "huang_rhys_factor": 17.6, "classical_barrier_to_nonradiative_capture_eV": 1.89, "emission_peak_if_radiative_eV": 2.89, "emission_width_at_300_K_eV": 0.68}}, "bader_charges": {"method": "Bader's partition of r²SCAN's density in our DFT code, on VASP's structures and spins, in units of e. They are usually much smaller than formal charges.", "by_the_cell's_charge": {"−1": {"guest": 1.73, "atom_that_it_replaces": 1.65, "nearest_neighbours": [{"element": "N", "count": 4, "mean_charge": -2.49, "in_the_perfect_crystal": -2.29}]}}}, "second_code": {"method": "Our DFT code repeated the stable states in r²SCAN as single points on VASP's structures and spins, with its own PAW files and its own energies of the elements. It then searched each for a lower electronic state, with the spin free and the atoms held. The structures, the band edges, any change in a larger supercell and any hydrogen-like estimate are taken from the first calculation, so those aren't checked. For a localised carrier only the closed shell at its structure was repeated, since its energy is taken from that.", "levels_above_valence_band": {"(0/−1)": {"VASP_eV": 1.23, "dft_eV": 1.21, "difference_as_percent_of_the_gap": -0.3}}, "formation_energy_from_the_elements_in_mid_gap": {"VASP_eV": -0.13, "dft_eV": -0.09, "difference_as_percent": 36.1}, "search_by_charge": {"−1": "It found no state more than 0.05 eV lower."}}}, "HSE06": {"method": {"name": "HSE06 supercell at one k-point, with the atoms relaxed from where r²SCAN left them after a search in PBEsol, and from its own state with a further hole, and corrected for its size, with r²SCAN's changes of energy in a larger supercell of 128 atoms", "program": "Our DFT code, after the semilocal runs in VASP 6.6.1, with our own scripts for the search, the relaxations and the size correction", "known_error": "As it's run here, 22 levels of single acceptors were 0.12 eV from measured ones on average, or 29% of their mean depth. It gave no value for 2 more, which may be the harder ones. The tests of the method as it's run here weren't blind: the calculation, and our rules for which values count, were refined after results on those cases had been seen, though nothing was fitted to them. It usually binds a localised hole less deeply than the study in r²SCAN does."}, "values": {"host_band_gap_eV": 5.23, "stable_charges": [0, -1], "further_charges_may_be_stable": true, "transition_levels": [{"charges": "0/-1", "above_valence_band_eV": 1.02, "below_conduction_band_eV": 4.2}], "capture_of_a_carrier": {"charge_before": 0, "captures": "electron", "zero_phonon_line_eV": 4.2, "relaxation_energy_eV": 1.17, "mean_phonon_energy_meV": 64, "huang_rhys_factor": 18.4, "classical_barrier_to_nonradiative_capture_eV": 1.95, "emission_peak_if_radiative_eV": 3.03, "emission_width_at_300_K_eV": 0.7}}}, "DD-RSH-CAM": {"method": {"name": "DD-RSH-CAM supercell at one k-point, with the atoms relaxed from where r²SCAN left them after a search in PBEsol, and from its own state with a further hole, and corrected for its size, with r²SCAN's changes of energy in a larger supercell of 128 atoms", "program": "Our DFT code, after the semilocal runs in VASP 6.6.1, with our own scripts for the search, the relaxations and the size correction", "known_error": "As it's run here, 20 levels of single acceptors were 0.53 eV from measured ones on average, or 122% of their mean depth, and mostly too deep. We count that as a miss. It gave no value for 4 more, which may be the harder ones. The tests of the method as it's run here weren't blind: the calculation, and our rules for which values count, were refined after results on those cases had been seen, though nothing was fitted to them. Localised holes have come out over 1 eV too deep, which for Li in MgO is over 150% of the measured depth."}, "values": {"host_band_gap_eV": 5.99, "stable_charges": [1, 0, -1], "further_charges_may_be_stable": true, "transition_levels": [{"charges": "+1/0", "above_valence_band_eV": 0.16, "below_conduction_band_eV": 5.83}, {"charges": "0/-1", "above_valence_band_eV": 1.75, "below_conduction_band_eV": 4.24}], "capture_of_a_carrier": {"charge_before": 0, "captures": "electron", "zero_phonon_line_eV": 4.24, "relaxation_energy_eV": 1.24, "mean_phonon_energy_meV": 66, "huang_rhys_factor": 18.9, "classical_barrier_to_nonradiative_capture_eV": 1.81, "emission_peak_if_radiative_eV": 3.0, "emission_width_at_300_K_eV": 0.73}}}}, "agreement": "The functionals r²SCAN, HSE06 and DD-RSH-CAM agree that this defect can turn negative (an acceptor level), but not on whether it can also turn positive (a donor level): in r²SCAN and HSE06 it is stable at a charge of 0 and −1; in DD-RSH-CAM at +1, 0 and −1. A level counts here however deep it is, and needn't dope the crystal. Further charges may be stable in each. The one level that can be compared is (0/−1): r²SCAN, HSE06 and DD-RSH-CAM put it 24%, 20% and 29% of the way up their gaps, and differ by 9% of the gap. These results aren't independent: the hybrids start from r²SCAN's structures and spins, from each other's, or from their own with a further hole, and try no other charge, and r²SCAN takes HSE06's band edges. At a charge of +1 the two hybrids ended in different structures. Each tried the other's only where its notes say so, and no value of r²SCAN's comes from either. At a charge of +1 their spins differ, with a net moment of 0 μB in r²SCAN, 0 μB in HSE06 and 2 μB in DD-RSH-CAM.", "formation_energy_from_the_elements_in_mid_gap": {"about": "The guest comes from its element at 0 K, and any atom that it replaces returns to its own, so no compound limits their chemical potentials. The Fermi level is in the middle of HSE06's gap, and each method has its own lowest charge there. The elements have r²SCAN's structures and magnetic orders in each method, but for weak moments and moves worth under 0.05 eV, and any change that r²SCAN found in a larger supercell is added in each, unless the notes on HSE06 say otherwise. Unless it's noted otherwise, the r²SCAN and rev-vdW-DF2 values are VASP's, shifted by our DFT code's difference from it on single points in r²SCAN. The HSE06 value comes from the same code and supercells as its levels, with no dispersion forces. The rev-vdW-DF2 value comes from single points in VASP on r²SCAN's structures and spins, at each charge within 0.5 eV of the lowest in r²SCAN. HSE06's and rev-vdW-DF2's formation energies haven't been checked against measurements.", "r²SCAN": {"program": "VASP, shifted towards our DFT code", "charge": -1, "energy_eV": -0.09}, "HSE06": {"program": "our DFT code", "charge": -1, "energy_eV": -0.08, "by_charge_with_fermi_level_at_valence_band_top_eV": {"0": 1.51, "−1": 2.54}}, "rev-vdW-DF2": {"program": "VASP, shifted towards our DFT code", "charge": -1, "energy_eV": -0.43}, "agreement": {"on_the_sign": "too near zero to tell", "spread_eV": 0.35, "spread_as_percent_of_the_mean_size": 175}}, "explaining_quantities": {"about": "These are for the first supercell, and the charges that came out stable, except those whose energy is only an estimate. Each functional relaxes from the last one's structure, and stops once it's predicted to gain under 8 meV more (16 in r²SCAN, after its first step), so distances may be a few hundredths of an Å off its own minimum, or still the last one's. One k-point can split bonds that should be equal, by as much as 6% for a soft centre in a narrow gap, and so a splitting of that size doesn't show a real distortion. A guest's move off its site may be false too. Orbitals are Kohn–Sham ones at the supercell's one k-point, which misses the band edges, and count from that functional's own valence-band top with no correction for the cell's charge, so they aren't transition levels. The nearest atoms needn't all be bonded.", "host_band_edges_on_r²SCAN's_structure_with_the_mean_potentials_aligned": {"r²SCAN": {"valence_band_top_eV": 0.0, "conduction_band_bottom_eV": 4.48}, "HSE06": {"valence_band_top_eV": -0.63, "conduction_band_bottom_eV": 4.59}}, "host_static_permittivity_in_r²SCAN_principal_values": [8.0, 8.0, 9.3], "r²SCAN": {"moments_and_shares": "within VASP's atomic spheres", "nearest_atoms_of_the_replaced_atom_Å": {"N": [1.94, 1.94, 1.94, 1.95]}, "by_charge": {"0": {"nearest_atoms_Å": {"N": [1.71, 1.71, 1.72, 2.49]}, "guest_off_its_site_Å": 0.39, "largest_move_of_a_host_atom_Å": 0.16, "percent_of_the_trapped_carrier_on_the_guest": 2}, "-1": {"nearest_atoms_Å": {"N": [1.83, 1.83, 1.83, 1.84]}, "guest_off_its_site_Å": 0.01, "largest_move_of_a_host_atom_Å": 0.12, "the_cell's_moment_μB": 0, "highest_filled_orbital": {"eV": 0.11, "percent_on_the_guest": 2}, "lowest_empty_orbital": {"eV": 5.53, "percent_on_the_guest": 1}}}}, "HSE06": {"moments_and_shares": "Hirshfeld's and Voronoi's, in our DFT code", "nearest_atoms_of_the_replaced_atom_Å": {"N": [1.93, 1.93, 1.94, 1.95]}, "by_charge": {"0": {"nearest_atoms_Å": {"N": [1.72, 1.72, 1.73, 2.52]}, "guest_off_its_site_Å": 0.4, "largest_move_of_a_host_atom_Å": 0.17, "the_cell's_moment_μB": 1, "moment_on_the_guest_μB": 0.02, "highest_filled_orbital": {"eV": -0.12, "percent_on_the_guest": 0}, "lowest_empty_orbital": {"eV": 1.95, "percent_on_the_guest": 4}}, "-1": {"nearest_atoms_Å": {"N": [1.83, 1.83, 1.83, 1.84]}, "guest_off_its_site_Å": 0.02, "largest_move_of_a_host_atom_Å": 0.11, "the_cell's_moment_μB": 0, "highest_filled_orbital": {"eV": 0.09, "percent_on_the_guest": 2}, "lowest_empty_orbital": {"eV": 6.3, "percent_on_the_guest": 1}}}}, "DD-RSH-CAM": {"moments_and_shares": "Hirshfeld's and Voronoi's, in our DFT code", "nearest_atoms_of_the_replaced_atom_Å": {"N": [1.93, 1.93, 1.94, 1.95]}, "by_charge": {"+1": {"nearest_atoms_Å": {"N": [1.66, 1.67, 1.86, 2.61]}, "guest_off_its_site_Å": 0.53, "largest_move_of_a_host_atom_Å": 0.21, "the_cell's_moment_μB": 2, "moment_on_the_guest_μB": 0.04, "highest_filled_orbital": {"eV": -0.22, "percent_on_the_guest": 0}, "lowest_empty_orbital": {"eV": 1.79, "percent_on_the_guest": 5}}, "0": {"nearest_atoms_Å": {"N": [1.72, 1.72, 1.73, 2.57]}, "guest_off_its_site_Å": 0.42, "largest_move_of_a_host_atom_Å": 0.19, "the_cell's_moment_μB": 1, "moment_on_the_guest_μB": 0.02, "highest_filled_orbital": {"eV": -0.14, "percent_on_the_guest": 0}, "lowest_empty_orbital": {"eV": 3.28, "percent_on_the_guest": 4}}, "-1": {"nearest_atoms_Å": {"N": [1.83, 1.83, 1.84, 1.84]}, "guest_off_its_site_Å": 0.02, "largest_move_of_a_host_atom_Å": 0.11, "the_cell's_moment_μB": 0, "highest_filled_orbital": {"eV": 0.1, "percent_on_the_guest": 2}, "lowest_empty_orbital": {"eV": 7.16, "percent_on_the_guest": 1}}}}}, "structure": {"host": {"relaxed_in": "r²SCAN", "relaxed_by": "our DFT code", "cell": {"a": 10.019, "b": 6.231, "c": 7.364, "beta": 132.87}, "sites": [["Ga", "2a", 0, 0, 0], ["Al", "2a", 0.0854, 0, 0.6667], ["Al", "2a", 0.5012, 0, 0.0005], ["Al", "2a", 0.5827, 0, 0.666], ["Al", "4b", 0.2511, 0.2502, 0.5008], ["Al", "4b", 0.3348, 0.2494, 0.1681], ["N", "2a", 0.3109, 0, 0.0007], ["N", "2a", 0.3929, 0, 0.6667], ["N", "2a", 0.8052, 0, 1], ["N", "2a", 0.8928, 0, 0.6602], ["N", "4b", 0.0613, 0.2506, 0.5008], ["N", "4b", 0.1471, 0.2548, 0.1709]], "starting_structure": "an ordered model of a disordered alloy, made by putting other elements into a structure from the Materials Project or the Crystallography Open Database and relaxing it with the learned potential PET-OMat"}, "defect_in_r²SCAN": {"supercell_vectors_Å": [[-5.009, -6.231, -5.396], [5.009, -6.231, 5.396], [-5.01, -6.231, 5.398]], "the_16_nearest_atoms_from_the_guest_by_charge_Å": {"0": [["N", 0.69, -1.48, 0.51], ["N", 0.7, 1.48, 0.51], ["N", -1.69, 0.0, -0.35], ["N", 0.82, 0.0, -2.36], ["Al", 0.14, 1.55, 2.32], ["Al", 0.14, -1.55, 2.32], ["Al", -2.32, -1.55, 0.53], ["Al", -2.32, 1.55, 0.53], ["Al", 2.6, -1.52, 0.52], ["Al", 2.6, 1.52, 0.52], ["Al", 0.14, -3.07, -0.36], ["Al", 0.14, 3.07, -0.36], ["Al", -2.32, 0.0, -2.13], ["N", 3.26, 0.0, -0.37], ["N", -1.76, -1.56, 2.34], ["N", 0.73, 0.0, 3.24]], "-1": [["N", 0.59, 1.5, 0.86], ["N", -1.83, 0.0, 0.0], ["N", 0.59, -1.5, 0.86], ["N", 0.6, 0.0, -1.74], ["Al", -2.43, 1.53, 0.88], ["Al", -2.43, -1.53, 0.88], ["Al", -2.44, 0.0, -1.77], ["Al", 2.47, 1.53, 0.88], ["Al", 2.47, -1.53, 0.88], ["Al", 2.49, 0.0, -1.77], ["Al", 0.03, 1.53, -2.65], ["Al", 0.03, -1.53, -2.65], ["Al", 0.03, 3.06, 0.0], ["Al", 0.03, 1.53, 2.65], ["Al", 0.03, -1.54, 2.65], ["Al", 0.03, -3.07, 0.0]]}}}, "notes": {"on all the methods": ["Charges from +1 to −1 were calculated, in a supercell of 64 atoms whose images lie 9.6 Å apart. There, at one mean-value k-point, away from Γ, VASP relaxed 24 defect structures with PBEsol, and then, with r²SCAN, the best at each charge that the defect held. A relaxation stops, often at its first step in the second functional, once it is predicted to gain under 4 meV more in the first or 8 meV in the second (16 after its first step), and that gain is counted. One that runs out of steps may have up to 50 meV left. The size correction (after Kumagai and Oba) uses a static permittivity of 8.0 to 9.3 by axis. Of the structures in PBEsol, 8 began from random distortions, at charges of 0 and −1. Where PBEsol left other forms near the best there, the lowest few were relaxed in r²SCAN too. That stage found no clearly lower state that is counted.", "Only the nearest neighbours are listed, so longer bonds may be left out.", "Every value leaves out spin–orbit coupling, which in r²SCAN hardly changes the host's gap.", "The host was relaxed with its symmetry kept. On a coarser k-mesh that both codes took, VASP's gap with the supercell's PAW files differs from our DFT code's in HSE06 by −0.008 eV (−0.2%), and in DD-RSH-CAM by −0.045 eV (−0.7%). The conduction-band bottom is set by our DFT code's gap, so depths below it from VASP's cells would change by as much against VASP's own.", "DD-RSH-CAM's share of exact exchange comes from the electronic permittivity in r²SCAN, and wasn't made self-consistent. Fitted to the screening in the random-phase approximation on r²SCAN's bands, its inverse range is 1.44 Å⁻¹.", "The search can still miss a lower structure. In 91 settled defects of a random sample, twelve further random starting structures at each charge that they held lowered the least energy at some Fermi level by over 0.1 eV in 11, in r²SCAN's first supercell. The median of those falls was 0.4 eV (17% of the gap), and the largest 1.9 eV. Counting unstable charges too, 27 of 424 states fell by over 0.1 eV. This record's values include no such further random structures.", "To scale any error here, 0.1 eV is 1.9% of this crystal's gap in HSE06. The tests and other runs of ours that the methods' notes cite mostly used earlier builds of the programs."], "on r²SCAN": ["Aligned by the mean electrostatic potential, HSE06's valence-band top lies 0.63 eV below r²SCAN's, and its conduction-band bottom 0.11 eV above r²SCAN's, whose gap is 4.48 eV with the supercell's settings. Unless it is said below, a deep level stays put while those edges move, so its depth changes by that edge's shift.", "With r²SCAN, VASP also relaxed the states that are stable or nearly so in a larger supercell, of 128 atoms whose images lie 11.8 Å apart, and corrected them likewise. That changed their energies by +0.03 eV at 0, −0.04 eV at 0 with the hole trapped and −0.02 eV at −1. The results include those changes, while the structures and the relaxation that follows a capture are the first cell's. Any other charge takes the change of the nearest one that was repeated without a trapped carrier. Counting from the valence-band top, the first cell alone gave (0/−1) at 1.21 eV.", "At the level (0/−1) the hole is localised on a single N (one with 3 Al and 1 Be neighbours). Its energy is taken from the orbital that it empties, in the distorted cell with that orbital filled, since r²SCAN would spread it out, and moves with the valence-band top from r²SCAN to HSE06. It isn't known whether the defect can turn positive, since no starting structure put a second hole into the first one's distortion.", "At a charge of −1, it has 4 N at 1.83 Å, where Ga had 4 N at 1.94 Å. At a charge of 0 the defect has the localised hole. 68% of its orbital is on one N. The N's bond to Be, of 1.84 Å, lengthens by 0.66 Å, and its 3 bonds to Al, of 1.88 Å, lengthen by 0.01 Å. The N moves 0.33 Å relative to those neighbours.", "These energies put the crystal 2 meV per atom above its competing phases of other formulas, which is within the functional's error, so it is taken as level with them, which narrows the chemical potentials' range or fixes them.", "At a charge of 0 the defect can capture an electron from the conduction-band bottom, which frees 4.00 eV. The atoms then move, by 1.8 amu^½ Å in mass-weighted distance, and give 1.11 eV to phonons, so the emission peaks at 2.89 eV. Of that relaxation, 0.22 eV is the correction for the cell's size, mostly for the ions' polarisation beyond it. The motion and its forces are only those within the cell. By the forces that set off that motion, the phonons' mean energy is 63 meV, and so the Huang–Rhys factor is 18. That makes the band 0.62 eV wide at half its height in the cold, and 0.68 eV at 300 K. The two states' parabolas cross 1.9 eV up, which is the classical barrier to capture without light. Any error in HSE06's gap passes into these energies. Stiff modes rule the phonons' mean energy, so the Huang–Rhys factor is a lower bound. In our tests of an earlier version of this method in GaN, emission peaks were 0.15 to 0.9 eV too low, or 4 to 26% of its gap.", "N₂ is taken as no richer than at 1000 K and 1 bar, and all else is at 0 K. With the Fermi level less than 1.63 eV below the conduction-band bottom its energy is below zero, so it would form until it had pushed the Fermi level back.", "HSE06 often makes so wide a gap too narrow, by a few tenths of an eV or, in the widest, by over 2 eV, so levels may lie further from one edge or both than is given, and one just inside the true gap may be missed. The edges' error also passes into the formation energies of charged states, and of those with a shallow or localised carrier.", "The chemical potentials rest on energies at 0 K in r²SCAN, by our DFT code, of the elements, the host and any competing phases, each relaxed within its symmetry and searched for lower magnetic states in small cells. Those phases were picked from lists of known and predicted crystals by earlier calculations and learned potentials' estimates, so one may have been missed. Unmeasured cells that seem to be only the host with a little of the guest weren't counted."], "on HSE06": ["Our DFT code then relaxed the perfect cell and five of the defect's structures in HSE06, on the same lattice. The perfect cell's atoms moved by up to 0.01 Å, which gained 0.01 eV, and the defect's structures were given the same moves beforehand. The valence-band top and the gap of 5.23 eV are HSE06's by our DFT code for the crystal's own cell, whose atoms were relaxed likewise, but on a k-mesh and with its symmetry kept. That hardly changed the gap.", "At each structure's end our DFT code searched for a lower electronic state, with the net spin free. The atoms were held in that search, so it can miss a state that is lower only once they have moved. For the states that count it found none more than 0.03 eV lower.", "At a charge of +1 the defect was also relaxed from this hybrid's state at a charge of 0, with a further hole put on another N nearby, which gave no clearly lower state with that hole trapped.", "With r²SCAN, VASP also relaxed the states that are stable or nearly so in a larger supercell, of 128 atoms whose images lie 11.8 Å apart, and corrected them likewise. That changed their energies by −0.04 eV at 0 and −0.02 eV at −1. HSE06 wasn't run in that cell, and its energies at those charges are given the same changes. Any other charge takes the change of the nearest one that was repeated without a trapped carrier. Where its own hole is spread and not trapped, that state takes the change of the one without it.", "As the Fermi level rises through the gap, the defect's charge goes from 0 to −1. (0/−1) lies 1.02 eV above the valence-band top and 4.20 eV below the conduction-band bottom. No positive state was found to be stable in the gap.", "Counting from the valence-band top, the study from r²SCAN's energies, in the same gap, has (0/−1) at 1.23 eV. That study's energy at a charge of 0 isn't plain r²SCAN's, whose self-interaction tends to spread a carrier. The trapped hole's energy is taken from its orbital, as calculated in the same structure without that carrier.", "At a charge of −1, it has 4 N at 1.83 Å, where Ga had 4 N at 1.93 Å. At a charge of 0, with one unpaired electron and 65% of the atoms' spin on one N, it has 3 N at 1.72 Å, where Ga had 4 N at 1.93 Å (of which 1 N is now 2.52 Å away), and lies 0.4 Å off the site.", "The defect's own relaxation in HSE06 gained 0.01 eV at +1, 0.03 eV at 0 and 0.01 eV at −1. With self-interaction taken out, the study in r²SCAN traps a hole 1.23 eV from the valence-band top, at a charge of 0. Methods can differ by half an eV or more on such a carrier, even on one structure.", "At a charge of 0 the defect can capture an electron from the conduction-band bottom, which frees 4.20 eV. The atoms then move, by 1.9 amu^½ Å in mass-weighted distance, and give 1.17 eV to phonons, so the emission peaks at 3.03 eV. Of that relaxation, 0.22 eV is the correction for the cell's size, mostly for the ions' polarisation beyond it. The motion and its forces are only those within the cell. By the forces that set off that motion, the phonons' mean energy is 64 meV, and so the Huang–Rhys factor is 18. That makes the band 0.65 eV wide at half its height in the cold, and 0.70 eV at 300 K. The two states' parabolas cross 2.0 eV up, which is the classical barrier to capture without light. Any error in HSE06's gap passes into these energies. Stiff modes rule the phonons' mean energy, so the Huang–Rhys factor is a lower bound. This hybrid's light, as it's calculated here, wasn't checked against measurement.", "HSE06 often makes so wide a gap too narrow, by a few tenths of an eV or, in the widest, by over 2 eV, so levels may lie further from one edge or both than is given, and one just inside the true gap may be missed.", "The search can miss holes that are trapped on separate anions, and the hybrid was given a further start for them only where its notes say so, on one choice of atoms. So a state with several holes may lie lower than any here, by some tenths of an eV or more, which would move or add levels on the valence band's side."], "on DD-RSH-CAM": ["Our DFT code then relaxed the perfect cell and five of the defect's structures in DD-RSH-CAM, on the same lattice. The perfect cell's atoms moved by up to 0.01 Å, which gained 0.00 eV, and the defect's structures were given the same moves beforehand. The valence-band top and the gap of 5.99 eV are DD-RSH-CAM's by our DFT code for the crystal's own cell, whose atoms were relaxed likewise, but on a k-mesh and with its symmetry kept. That hardly changed the gap. DD-RSH-CAM's share of exact exchange falls from 100% at short range to 23% at long range, which is the inverse of the crystal's electronic permittivity, and is half way between at 0.3 Å.", "At each structure's end our DFT code searched for a lower electronic state, with the net spin free. The atoms were held in that search, so it can miss a state that is lower only once they have moved. For the states that count it found none more than 0.03 eV lower.", "At a charge of +1 the defect was also relaxed from this hybrid's state at a charge of 0, with a further hole put on another N nearby, which gave the state that counts, whose gain on relaxing is from there. It takes the larger supercell's change at 0, whatever is said of its own charge.", "With r²SCAN, VASP also relaxed the states that are stable or nearly so in a larger supercell, of 128 atoms whose images lie 11.8 Å apart, and corrected them likewise. That changed their energies by −0.04 eV at 0 and −0.02 eV at −1. DD-RSH-CAM wasn't run in that cell, and its energies at those charges are given the same changes. Any other charge takes the change of the nearest one that was repeated without a trapped carrier. Where its own hole is spread and not trapped, that state takes the change of the one without it.", "As the Fermi level rises through the gap, the defect's charge goes from +1 to 0, then −1. (+1/0) lies 0.16 eV above the valence-band top and 5.83 eV below the conduction-band bottom. (0/−1) lies 1.75 eV above the valence-band top and 4.24 eV below the conduction-band bottom.", "Counting from the valence-band top, the study from r²SCAN's energies, in HSE06's gap of 5.2 eV, has (0/−1) at 1.23 eV. That puts (0/−1) 4.00 eV below HSE06's conduction-band bottom. That study's energy at a charge of 0 isn't plain r²SCAN's, whose self-interaction tends to spread a carrier. The trapped hole's energy is taken from its orbital, as calculated in the same structure without that carrier.", "At a charge of −1, it has 4 N at 1.84 Å, where Ga had 4 N at 1.94 Å. At a charge of 0, with one unpaired electron and 69% of the atoms' spin on one N, it has 3 N at 1.72 Å, where Ga had 4 N at 1.94 Å (of which 1 N is now 2.57 Å away), and lies 0.4 Å off the site. At a charge of +1, with two unpaired electrons and 67% of the atoms' spin on two N, it has 3 N at 1.66 to 1.86 Å, where Ga had 4 N at 1.94 Å (of which 1 N is now 2.68 Å away), and lies 0.5 Å off the site.", "The defect's own relaxation in DD-RSH-CAM gained 0.38 eV at +1, 0.05 eV at 0 and 0.01 eV at −1. With self-interaction taken out, the study in r²SCAN traps a hole 1.23 eV from the valence-band top, at a charge of 0. Methods can differ by half an eV or more on such a carrier, even on one structure.", "At a charge of 0 the defect can capture an electron from the conduction-band bottom, which frees 4.24 eV. The atoms then move, by 2.0 amu^½ Å in mass-weighted distance, and give 1.24 eV to phonons, so the emission peaks at 3.00 eV. Of that relaxation, 0.22 eV is the correction for the cell's size, mostly for the ions' polarisation beyond it. The motion and its forces are only those within the cell. By the forces that set off that motion, the phonons' mean energy is 66 meV, and so the Huang–Rhys factor is 19. That makes the band 0.67 eV wide at half its height in the cold, and 0.73 eV at 300 K. The two states' parabolas cross 1.8 eV up, which is the classical barrier to capture without light. Any error in DD-RSH-CAM's gap passes into these energies. Stiff modes rule the phonons' mean energy, so the Huang–Rhys factor is a lower bound. This hybrid's light, as it's calculated here, wasn't checked against measurement.", "The search can miss holes that are trapped on separate anions, and the hybrid was given a further start for them only where its notes say so, on one choice of atoms. So a state with several holes may lie lower than any here, by some tenths of an eV or more, which would move or add levels on the valence band's side.", "A further hole began with its spin parallel to the others. "]}, "run_times": ["HSE06 single point, with a search for lower states, in our DFT code, 2 runs (64 atoms): 99 to 105 s each on 8 vCPUs (AMD EPYC, Intel Xeon).", "HSE06 relaxation, with a search for lower states, in our DFT code, 6 runs (64 atoms): 53 to 1,273 s each on 8 vCPUs (AMD EPYC, Intel Xeon).", "HSE06 band edges of the host in our DFT code (16 atoms): 16 s on 16 vCPUs (AMD EPYC).", "HSE06 relaxation of the host's own cell in our DFT code (16 atoms): 155 s on 8 vCPUs (Intel Xeon).", "HSE06 band edges of the host in our DFT code (16 atoms): 84 s on 8 vCPUs (Intel Xeon).", "DD-RSH-CAM single point, with a search for lower states, in our DFT code, 2 runs (64 atoms): 124 to 131 s each on 8 vCPUs (AMD EPYC, Intel Xeon).", "DD-RSH-CAM relaxation, with a search for lower states, in our DFT code, 6 runs (64 atoms): 70 to 673 s each on 8 vCPUs (AMD EPYC, Intel Xeon).", "DD-RSH-CAM band edges of the host in our DFT code (16 atoms): 28 s on 16 vCPUs (AMD EPYC).", "DD-RSH-CAM relaxation of the host's own cell in our DFT code (16 atoms): 94 s on 8 vCPUs (AMD EPYC).", "DD-RSH-CAM band edges of the host in our DFT code (16 atoms): 79 s on 8 vCPUs (AMD EPYC).", "HSE06 single point of a reference in our DFT code, 2 runs (2 to 4 atoms): 10 to 38 s each on 8 vCPUs (AMD EPYC).", "r²SCAN single point, with a search for lower states, in our DFT code, 3 runs (64 atoms): 20 to 56 s each on 8 vCPUs (AMD EPYC, Intel Xeon).", "r²SCAN single point of a reference in our DFT code, 2 runs (2 to 4 atoms): 2 to 4 s each on 8 vCPUs (AMD EPYC)."]}